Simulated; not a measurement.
{"formula": "YNiSb", "space_group": "P6_3/mmc", "property": "relaxed structure and formation energy", "method": {"name": "r²SCAN", "program": "dft", "known_error": "On compounds other than oxides and halides in our tests, it missed measured formation enthalpies by 0.06 eV per atom and volumes by 1.6% on average. Its competing phases and elements may have used any of our builds. Put on one zero, their energies agreed within 0.13 meV per atom in nine of ten, but about one magnetic run in fifty ended in another state."}, "notes": ["A learned potential took the relaxation's first steps, and DFT finished it. No distortion of lower symmetry was looked for, except any that an order of spins or orbitals brings, so the crystal may be unstable against one.", "The values with spin–orbit coupling rest on a further run, with no atom moved. All the others leave it out.", "The hull is built from a list of measured and predicted phases of these elements, in the same method. Most of those were relaxed by a learned potential and then loosely by DFT, which in a few left the potential's cell as it was.", "In our tests the cohesive energies of 22 transition metals missed by 0.4 eV per atom on average, and a compound carries its elements' errors in proportion.", "The states at the Fermi level are averaged over about 0.1 eV.", "The formation energy is relative to hcp Y (ferromagnetic in r²SCAN, unlike the real metal; the moments lower that metal by about 40 meV per Y atom), ferromagnetic fcc Ni and rhombohedral Sb."], "structure": {"cell": {"a": 4.293, "c": 7.922}, "sites": [["Y", "2a", 0, 0, 0], ["Ni", "2c", "1/3", "2/3", 0.25], ["Sb", "2d", "1/3", "2/3", 0.75]], "relaxed_in": "r²SCAN", "before_relaxation": {"source": "a calculated one from the Open Quantum Materials Database", "space_group": "P6_3/mmc", "cell": {"a": 4.331, "c": 7.834}, "sites": [["Y", "2a", 0, 0, 0], ["Ni", "2c", "1/3", "2/3", 0.25], ["Sb", "2d", "1/3", "2/3", 0.75]]}}, "values": {"formation_energy_eV_per_atom": -0.899, "energy_above_hull_meV_per_atom": 91, "cohesive_energy_eV_per_atom": 4.67, "band_gap_eV": 0.0, "states_at_fermi_level_per_eV_per_atom": 0.42, "unenhanced_sommerfeld_coefficient_mJ_per_K2_per_mol_of_atoms": 0.99, "density_g_per_cm3": 7.08, "volume_Å3_per_atom": 21.07, "magnetic_order": "none", "formation_energy_with_spin_orbit_eV_per_atom": -0.898, "band_gap_with_spin_orbit_eV": 0.0, "states_at_fermi_level_with_spin_orbit_per_eV_per_atom": 0.42, "dimensions_of_bonding": 3, "is_polar": false, "nearest_neighbours_Å": {"Ni–Sb": 2.48, "Y–Ni": 3.17}, "neighbours": {"Y": "6 Ni at 3.17 Å and 6 Sb at 3.17 Å", "Ni": "3 Sb at 2.48 Å and 6 Y at 3.17 Å", "Sb": "3 Ni at 2.48 Å and 6 Y at 3.17 Å"}, "shortest_distances_of_other_pairs_Å": {"Y–Y": 3.96}, "lowest_mixture_of_other_formulas": [{"formula": "YSb", "space_group": "Fm-3m", "share_of_atoms": 0.667, "formation_energy_eV_per_atom": -1.399, "structure_is_from": "the Materials Project"}, {"formula": "Ni", "share_of_atoms": 0.333}], "energy_above_that_mixture_meV_per_atom": 34}, "measured": ["Measured on YNiSb (F-43m): volume 20.96 Å³/atom (diffraction)."], "notes_on_the_results": {"notes": ["The crystal lies 91 meV per atom above another structure of this formula, a measured one (COD 1523479) in space group F-43m. That structure has a formation energy of −0.990 eV per atom and 21.2 Å³ per atom, and is listed with 3 atoms in its primitive cell. On its own mesh of k-points, that structure's gap is 0.4 eV in r²SCAN (a full calculation, which looks between those k-points, may find it up to 1 eV narrower, or closed).", "The relaxed crystal is itself among the listed phases, one built by analogy with a form of NdNiSb.", "No lower state came from starting with parallel spins."]}, "run_times": {"relaxation_and_ground_state": ["The learned potential PET-OMat, first guess at the structure, which DFT may not use (6 atoms): 11 s on 4 vCPUs (AMD EPYC).", "r²SCAN single point, 5 runs (6 atoms): from 7 s (320 k-points, light settings) to 16 s (320 k-points, spin-polarised, light settings) on 4 vCPUs (Intel Xeon), summing to 65 s.", "r²SCAN relaxation (6 atoms, 405 k-points, 7 steps): 21 s on 4 vCPUs (Intel Xeon).", "r²SCAN relaxation (6 atoms, 1,008 k-points, 5 steps): 14 s on 16 vCPUs (Intel Xeon).", "r²SCAN single point with band energies (6 atoms, 405 k-points, bands at 155 k-points): 16 s on 4 vCPUs (Intel Xeon).", "r²SCAN single point with density of states (6 atoms, 196 k-points, 1,568-point k-mesh for the density of states): 9 s on 4 vCPUs (Intel Xeon).", "r²SCAN+SOC single point with density of states (6 atoms, 196 k-points, 1,568-point k-mesh for the density of states): 10 s on 16 vCPUs (Intel Xeon).", "Together these used 15 vCPU-minutes."]}}